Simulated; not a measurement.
{"material": "amorphous Si₀.₉Mg₀.₁O₁.₉ on monolayer WS₂", "family": "amorphous insulators on monolayer channels", "design": {"channel": "WS2", "host": "Si", "guest": "Mg", "share": 0.1, "nitrogen": 0}, "what": "one periodic stack of amorphous Si₀.₉Mg₀.₁O₁.₉ and monolayer WS₂, with two interfaces", "formula": "Mg4W12H8O88S24Si40", "method": "A stack is periodic, with one perfect trigonal prismatic sheet of 12 formula units between the two faces of a film of the insulator. The film was melted and quenched alone by the learned potential PET-MAD, with every mass set to 25 u, and four hydrogens on each face, which extra anions balance (two H₂O in an oxide). Restraints kept it within 21 Å, the anions apart, and each hydrogen on an anion near its face. That potential, with D3's dispersion, laid the sheet on the film and set the stack's height. Then r²SCAN+rVV10 relaxed its atoms for up to about eight steps at Γ, and r²SCAN at one other k-point lined up the sheet and the film's middle by the potentials at their atoms. The insulator's edges are medians over 6 cells of the glass alone, which PET-MAD quenched and r²SCAN relaxed. They are from PBE0 with 1/ε∞ of exact exchange, in one snapshot of PET-MAD's zero-point and 300 K vibrations. The sheet is cut from the 2H crystal, as r²SCAN+rVV10 relaxes that. Its edges are the free sheet's in HSE06, each moved as spin–orbit coupling moves r²SCAN's. The code is our DFT code, but for the crystal, the spin–orbit shifts and the glass's ε∞, which are VASP's.", "check_against_measurements": {"summary": "This method failed its check, against 20 barriers for holes by photoemission on MoS₂ and WS₂ of one or more layers. A change of insulator was 1.31 eV off (root mean square), where 0.5 was allowed and predicting no change gives 1.28. The values were 1.0 eV off, and the worst, one each of TiO₂ and ZnO, 2.5 eV. Three changes of channel on silica were 0.95 eV off, against 0.57. Six conduction edges by internal photoemission were from 0.4 eV too low to 1.4 eV too high. These figures are from before hydrogen was tethered to the anions in the melt. The channel's gap, which the barrier for electrons subtracts, is unchecked, as are the density, the permittivity and the bonds.", "properties": {}}, "caveats": ["The barriers rest on the dipoles of the film's faces, which the potential and the assumed amount of hydrogen set, and the standard errors leave that out. The potential feels no long-range field, and nothing keeps a film unpolarised. So a stack's barriers are for the film's middle, between faces whose own can differ by 2 eV. An insulator that is grown on a sheet may meet it quite differently, and its screening of the sheet's gap isn't included.", "A stack has a gap if r²SCAN gives it over 0.3 eV at its one k-point. The others are averaged in, and the mean is unsound if they are the majority.", "By our own rule, a cell is partly crystallised if its cations' strongest Bragg peak is over half a perfect crystal's. Glassy ones have 0.15 to 0.4 of it, and some lie between.", "The hybrid's gaps of these glasses can miss those of real films by about 2 eV either way. Silica's is 9.9 eV against a measured 8.9 (Afanas'ev and Stesmans, 2000).", "The quick quench leaves defects in some films, such as molecules of water, or silicon with under four anions."], "against_photoemission": "This very pair wasn't compared. In the check's SiO₂ on monolayer WS₂, the barrier for holes is 0.97 eV above one group's measured value. In the check's SiO₂ on multilayer WS₂, the insulator's conduction edge over the channel's valence edge is 0.59 eV above one group's measured value, and the barrier for holes is 0.85 eV above one group's measured value. This design may miss by another amount.", "this_stack": {"electron_barrier_ev": 0.866, "hole_barrier_ev": 5.912, "r2scan_gap_at_one_k_point_ev": 2.445}, "mean_of_all_stacks": {"electron_barrier_ev": 2.472, "hole_barrier_ev": 4.305, "percent_with_a_gap": 100.0}, "partly_crystallised": false, "strongest_bragg_peak_of_the_cations": 0.192, "closest_pair_across_without_hydrogen": {"atoms": "S–O", "angstrom": 2.73}, "hydrogens_on_no_anion": 0, "oxygens_with_two_or_more_hydrogens": 1, "silicons_with_under_four_anions": 0, "quench_ps": 13.8, "structure_from_learned_potential": {"lattice_angstrom": [[10.97, 0.0, 0.0], [-5.485, 9.5, 0.0], [0.0, 0.0, 27.035]], "sites_fractional": [["W", 0.1486, 0.6751, 0.0579], ["S", 0.8158, 0.342, 0.9996], ["S", 0.8142, 0.341, 0.1148], ["W", 0.3153, 0.0077, 0.0576], ["S", 0.9802, 0.6743, 0.0009], ["S", 0.9815, 0.6767, 0.1142], ["W", 0.1485, 0.1744, 0.0578], ["S", 0.8141, 0.8405, 0.9998], ["S", 0.8155, 0.8411, 0.1156], ["W", 0.3142, 0.5071, 0.0582], ["S", 0.9819, 0.1748, 1.0], ["S", 0.9813, 0.1745, 0.1155], ["W", 0.4817, 0.8411, 0.058], ["S", 0.148, 0.5079, 0.0003], ["S", 0.1465, 0.5079, 0.1158], ["W", 0.4816, 0.3415, 0.0578], ["S", 0.1491, 0.0081, 0.9997], ["S", 0.1485, 0.0076, 0.1155], ["W", 0.6478, 0.674, 0.0579], ["S", 0.315, 0.3414, 0.0], ["S", 0.315, 0.3407, 0.1158], ["W", 0.8148, 0.0074, 0.0576], ["S", 0.4807, 0.6737, 0.0003], ["S", 0.4813, 0.6741, 0.1159], ["W", 0.6483, 0.1739, 0.0571], ["S", 0.3152, 0.8406, 0.0002], ["S", 0.3145, 0.8413, 0.1158], ["W", 0.8138, 0.5073, 0.0578], ["S", 0.4812, 0.1747, 0.9998], ["S", 0.4828, 0.1754, 0.1152], ["W", 0.9818, 0.843, 0.0574], ["S", 0.6481, 0.5078, 0.9999], ["S", 0.6489, 0.5076, 0.1158], ["W", 0.9812, 0.3408, 0.0579], ["S", 0.6482, 0.0068, 0.9996], ["S", 0.6489, 0.0089, 0.1155], ["Si", 0.0636, 0.1661, 0.6406], ["O", 0.0209, 0.3144, 0.7514], ["O", 0.9988, 0.762, 0.6656], ["Si", 0.6751, 0.2903, 0.466], ["O", 0.2237, 0.5015, 0.6897], ["Si", 0.3887, 0.9305, 0.4954], ["O", 0.9516, 0.3258, 0.3957], ["O", 0.3643, 0.6423, 0.297], ["O", 0.1004, 0.2827, 0.8389], ["O", 0.5738, 0.7747, 0.8178], ["Si", 0.5267, 0.3791, 0.6863], ["O", 0.4205, 0.8476, 0.3547], ["O", 0.6396, 0.5101, 0.7191], ["Si", 0.9091, 0.9785, 0.448], ["Si", 0.2764, 0.6627, 0.7139], ["O", 0.1146, 0.6956, 0.9092], ["O", 0.0158, 0.7707, 0.235], ["O", 0.963, 0.7661, 0.3311], ["O", 0.6448, 0.014, 0.6523], ["Si", 0.3871, 0.1015, 0.7466], ["O", 0.9213, 0.1711, 0.6356], ["Si", 0.7652, 0.1173, 0.6133], ["O", 0.6981, 0.1609, 0.4812], ["Si", 0.3216, 0.0495, 0.4027], ["O", 0.9579, 0.0983, 0.4009], ["Si", 0.8286, 0.6354, 0.5486], ["Si", 0.317, 0.021, 0.5895], ["Si", 0.5881, 0.9326, 0.3391], ["Si", 0.9588, 0.2212, 0.8034], ["O", 0.5702, 0.2973, 0.8859], ["Si", 0.7685, 0.3969, 0.6278], ["Si", 0.5396, 0.4431, 0.5086], ["O", 0.3453, 0.2955, 0.8489], ["O", 0.8626, 0.2861, 0.8241], ["Si", 0.7255, 0.5502, 0.772], ["O", 0.5337, 0.3648, 0.3284], ["Si", 0.5663, 0.254, 0.3552], ["Si", 0.1052, 0.4564, 0.4068], ["O", 0.7984, 0.5062, 0.5838], ["O", 0.6202, 0.2925, 0.4117], ["O", 0.1663, 0.9144, 0.3923], ["O", 0.1547, 0.341, 0.2342], ["O", 0.7696, 0.2642, 0.6035], ["Si", 0.9607, 0.5774, 0.465], ["O", 0.2251, 0.9872, 0.7475], ["Si", 0.4097, 0.69, 0.8218], ["O", 0.8783, 0.7751, 0.5816], ["O", 0.4274, 0.0987, 0.3547], ["O", 0.2866, 0.3848, 0.7665], ["Si", 0.8305, 0.4444, 0.2373], ["Si", 0.7499, 0.1853, 0.288], ["O", 0.831, 0.4244, 0.4705], ["Si", 0.5439, 0.4222, 0.2717], ["Mg", 0.1636, 0.2004, 0.4416], ["Si", 0.0197, 0.7031, 0.2874], ["Si", 0.1654, 0.7048, 0.8529], ["O", 0.4184, 0.242, 0.7159], ["O", 0.4322, 0.4183, 0.649], ["O", 0.5637, 0.5782, 0.281], ["O", 0.5207, 0.9075, 0.507], ["O", 0.2546, 0.7722, 0.5012], ["O", 0.9171, 0.521, 0.1901], ["O", 0.1298, 0.6727, 0.7156], ["O", 0.4236, 0.4016, 0.5518], ["O", 0.6004, 0.4594, 0.8122], ["Mg", 0.7616, 0.8601, 0.7979], ["O", 0.6996, 0.2628, 0.3268], ["Si", 0.2665, 0.3749, 0.827], ["O", 0.1842, 0.5827, 0.369], ["O", 0.3997, 0.7849, 0.6806], ["Si", 0.8708, 0.162, 0.3728], ["O", 0.4814, 0.0371, 0.7217], ["Si", 0.687, 0.0185, 0.5043], ["O", 0.7995, 0.2782, 0.239], ["O", 0.1834, 0.7463, 0.3006], ["Si", 0.2861, 0.7081, 0.3295], ["Si", 0.3473, 0.3215, 0.6016], ["Si", 0.1689, 0.3572, 0.7258], ["O", 0.3976, 0.9952, 0.4421], ["O", 0.3803, 0.0348, 0.5353], ["O", 0.4682, 0.4629, 0.4593], ["O", 0.3726, 0.6437, 0.4547], ["O", 0.8839, 0.481, 0.671], ["O", 0.9226, 0.5317, 0.2868], ["O", 0.882, 0.0565, 0.7969], ["O", 0.4025, 0.9841, 0.6284], ["O", 0.6256, 0.8083, 0.3308], ["O", 0.9751, 0.653, 0.4136], ["O", 0.613, 0.3336, 0.6494], ["O", 0.069, 0.5556, 0.825], ["Si", 0.0132, 0.8612, 0.6171], ["Si", 0.0014, 0.8004, 0.3886], ["O", 0.1826, 0.2941, 0.603], ["O", 0.3329, 0.6642, 0.7674], ["O", 0.8474, 0.4837, 0.8774], ["O", 0.0352, 0.0587, 0.4852], ["O", 0.3269, 0.1673, 0.6051], ["Si", 0.3909, 0.5238, 0.4263], ["O", 0.6834, 0.5919, 0.5192], ["O", 0.6228, 0.0216, 0.2873], ["Mg", 0.051, 0.8092, 0.7517], ["O", 0.3324, 0.7634, 0.8521], ["O", 0.6754, 0.4311, 0.2425], ["O", 0.3438, 0.5342, 0.8472], ["O", 0.459, 0.1686, 0.8007], ["O", 0.1547, 0.8984, 0.5883], ["O", 0.7597, 0.9509, 0.4701], ["Si", 0.4842, 0.9566, 0.6722], ["O", 0.8996, 0.8429, 0.4193], ["O", 0.5768, 0.3186, 0.5038], ["O", 0.0956, 0.5361, 0.4607], ["O", 0.4057, 0.3265, 0.2392], ["O", 0.2444, 0.5364, 0.5413], ["Si", 0.2566, 0.6274, 0.4959], ["O", 0.959, 0.6675, 0.5114], ["O", 0.4587, 0.5669, 0.3729], ["O", 0.8238, 0.7219, 0.7752], ["O", 0.1424, 0.2249, 0.6922], ["Mg", 0.1883, 0.4959, 0.6079], ["O", 0.3112, 0.1802, 0.421], ["O", 0.0241, 0.0058, 0.6345], ["Si", 0.8991, 0.4481, 0.8256], ["O", 0.8335, 0.4884, 0.7778], ["O", 0.2155, 0.3984, 0.4213], ["O", 0.7505, 0.0445, 0.56], ["Si", 0.5055, 0.6467, 0.3193], ["O", 0.8885, 0.1857, 0.3133], ["O", 0.1159, 0.6174, 0.6194], ["O", 0.7013, 0.0475, 0.38], ["Si", 0.4929, 0.3039, 0.8351], ["Si", 0.0318, 0.6282, 0.6643], ["O", 0.1306, 0.8137, 0.8209], ["H", 0.0709, 0.2996, 0.2543], ["H", 0.1498, 0.4123, 0.2149], ["H", 0.3213, 0.3341, 0.2417], ["H", 0.9868, 0.6962, 0.2094], ["H", 0.0144, 0.63, 0.9129], ["H", 0.5177, 0.232, 0.9121], ["H", 0.7504, 0.4199, 0.8877], ["H", 0.2079, 0.9095, 0.8167]]}, "structure_after_r2scan": {"lattice_angstrom": [[10.97, 0.0, 0.0], [-5.485, 9.5, 0.0], [0.0, 0.0, 27.035]], "sites_fractional": [["W", 0.1036, 0.6867, 0.0562], ["S", 0.7707, 0.3535, 0.998], ["S", 0.7686, 0.3522, 0.1138], ["W", 0.2699, 0.0198, 0.0562], ["S", 0.9358, 0.686, 0.9983], ["S", 0.9363, 0.6886, 0.1132], ["W", 0.1038, 0.1869, 0.0559], ["S", 0.7695, 0.8537, 0.9976], ["S", 0.7705, 0.8535, 0.1138], ["W", 0.2703, 0.5199, 0.0559], ["S", 0.9369, 0.1873, 0.9981], ["S", 0.9371, 0.1866, 0.1142], ["W", 0.4371, 0.8536, 0.0564], ["S", 0.1032, 0.5193, 0.9985], ["S", 0.1045, 0.5202, 0.1142], ["W", 0.437, 0.3539, 0.0559], ["S", 0.1042, 0.0207, 0.9976], ["S", 0.103, 0.0198, 0.114], ["W", 0.6036, 0.6867, 0.0559], ["S", 0.2704, 0.3536, 0.9978], ["S", 0.2704, 0.3534, 0.1141], ["W", 0.7701, 0.0202, 0.0559], ["S", 0.4368, 0.6871, 0.998], ["S", 0.4369, 0.6863, 0.1142], ["W", 0.6035, 0.1863, 0.0557], ["S", 0.2712, 0.8539, 0.9987], ["S", 0.2699, 0.8534, 0.1145], ["W", 0.7696, 0.5197, 0.0562], ["S", 0.4364, 0.1865, 0.998], ["S", 0.4372, 0.1869, 0.1139], ["W", 0.9368, 0.8544, 0.0554], ["S", 0.6036, 0.5202, 0.9978], ["S", 0.6034, 0.5201, 0.1143], ["W", 0.9368, 0.3535, 0.0565], ["S", 0.6031, 0.0193, 0.9979], ["S", 0.604, 0.0207, 0.1142], ["Si", 0.0762, 0.1623, 0.6408], ["O", 0.0301, 0.311, 0.751], ["O", 0.0101, 0.7567, 0.6646], ["Si", 0.6899, 0.2886, 0.4657], ["O", 0.2363, 0.4988, 0.6906], ["Si", 0.3996, 0.924, 0.4944], ["O", 0.9658, 0.3218, 0.3959], ["O", 0.3786, 0.6406, 0.2973], ["O", 0.1061, 0.2755, 0.8384], ["O", 0.5785, 0.7688, 0.8203], ["Si", 0.5382, 0.3763, 0.6864], ["O", 0.4342, 0.8457, 0.3551], ["O", 0.6493, 0.5087, 0.7189], ["Si", 0.9223, 0.9748, 0.4476], ["Si", 0.288, 0.6593, 0.7155], ["O", 0.1125, 0.6974, 0.9097], ["O", 0.0292, 0.7668, 0.2362], ["O", 0.9719, 0.7583, 0.3319], ["O", 0.6558, 0.0108, 0.6529], ["Si", 0.3932, 0.0969, 0.7456], ["O", 0.9324, 0.1641, 0.6353], ["Si", 0.7763, 0.1131, 0.6136], ["O", 0.7131, 0.1597, 0.4819], ["Si", 0.335, 0.0489, 0.4024], ["O", 0.9706, 0.0942, 0.4006], ["Si", 0.8417, 0.6318, 0.549], ["Si", 0.3299, 0.0162, 0.5886], ["Si", 0.6018, 0.9304, 0.3392], ["Si", 0.9653, 0.2171, 0.803], ["O", 0.5752, 0.2854, 0.8854], ["Si", 0.7812, 0.3936, 0.6286], ["Si", 0.5536, 0.4402, 0.5084], ["O", 0.3512, 0.2879, 0.8494], ["O", 0.87, 0.2828, 0.8234], ["Si", 0.7324, 0.545, 0.7726], ["O", 0.5498, 0.3643, 0.3291], ["Si", 0.5808, 0.2516, 0.3548], ["Si", 0.1196, 0.4521, 0.4065], ["O", 0.8101, 0.5032, 0.5847], ["O", 0.6327, 0.2869, 0.4118], ["O", 0.1766, 0.9214, 0.3909], ["O", 0.1811, 0.3704, 0.2497], ["O", 0.783, 0.2613, 0.6041], ["Si", 0.9776, 0.5758, 0.4654], ["O", 0.231, 0.9836, 0.744], ["Si", 0.4142, 0.6838, 0.8247], ["O", 0.891, 0.7729, 0.5812], ["O", 0.4402, 0.0971, 0.3545], ["O", 0.2958, 0.3805, 0.7674], ["Si", 0.8438, 0.4427, 0.2364], ["Si", 0.7637, 0.1826, 0.2872], ["O", 0.8455, 0.4238, 0.4686], ["Si", 0.5577, 0.42, 0.2721], ["Mg", 0.1769, 0.1955, 0.4401], ["Si", 0.0308, 0.6971, 0.2878], ["Si", 0.1689, 0.6999, 0.8551], ["O", 0.4278, 0.2389, 0.7152], ["O", 0.4452, 0.4152, 0.6482], ["O", 0.5801, 0.5772, 0.2817], ["O", 0.5334, 0.9037, 0.5056], ["O", 0.2671, 0.7655, 0.5017], ["O", 0.9308, 0.5262, 0.1905], ["O", 0.1414, 0.6695, 0.716], ["O", 0.4378, 0.3983, 0.5516], ["O", 0.6054, 0.4495, 0.8114], ["Mg", 0.7679, 0.8547, 0.8015], ["O", 0.7133, 0.2577, 0.3272], ["Si", 0.273, 0.3681, 0.8281], ["O", 0.2012, 0.581, 0.3703], ["O", 0.4119, 0.7812, 0.6819], ["Si", 0.8831, 0.1581, 0.3723], ["O", 0.4892, 0.0336, 0.7211], ["Si", 0.6996, 0.0156, 0.5042], ["O", 0.8129, 0.2761, 0.2386], ["O", 0.1943, 0.7422, 0.3028], ["Si", 0.3002, 0.7059, 0.33], ["Si", 0.3606, 0.3169, 0.6011], ["Si", 0.1792, 0.3538, 0.7267], ["O", 0.4042, 0.9847, 0.4409], ["O", 0.3934, 0.0295, 0.5344], ["O", 0.4836, 0.4613, 0.4591], ["O", 0.3863, 0.6392, 0.4552], ["O", 0.8977, 0.477, 0.6713], ["O", 0.9344, 0.5261, 0.2874], ["O", 0.8865, 0.0523, 0.7956], ["O", 0.4133, 0.9764, 0.6274], ["O", 0.6395, 0.8061, 0.3316], ["O", 0.0007, 0.6585, 0.4153], ["O", 0.6262, 0.3302, 0.6504], ["O", 0.0745, 0.5525, 0.8257], ["Si", 0.0263, 0.8577, 0.6168], ["Si", 0.0147, 0.7993, 0.3884], ["O", 0.1955, 0.289, 0.6029], ["O", 0.3407, 0.6609, 0.7694], ["O", 0.8486, 0.4791, 0.876], ["O", 0.0501, 0.0544, 0.4843], ["O", 0.3424, 0.1636, 0.6044], ["Si", 0.4046, 0.5201, 0.4259], ["O", 0.6974, 0.5891, 0.5193], ["O", 0.6358, 0.0185, 0.2874], ["Mg", 0.0606, 0.8047, 0.7531], ["O", 0.3352, 0.7544, 0.8552], ["O", 0.687, 0.4251, 0.2433], ["O", 0.3484, 0.5266, 0.8486], ["O", 0.4611, 0.1603, 0.8002], ["O", 0.167, 0.8951, 0.5873], ["O", 0.7748, 0.9498, 0.4707], ["Si", 0.4943, 0.9523, 0.6724], ["O", 0.9099, 0.8373, 0.4196], ["O", 0.5925, 0.3167, 0.5041], ["O", 0.1092, 0.5297, 0.4613], ["O", 0.4154, 0.3235, 0.242], ["O", 0.2581, 0.5309, 0.5418], ["Si", 0.2696, 0.621, 0.496], ["O", 0.9732, 0.6613, 0.5128], ["O", 0.4727, 0.564, 0.3729], ["O", 0.8295, 0.7166, 0.7768], ["O", 0.1537, 0.2229, 0.6923], ["Mg", 0.2051, 0.4943, 0.6089], ["O", 0.3308, 0.1808, 0.4233], ["O", 0.039, 0.0025, 0.6351], ["Si", 0.905, 0.4441, 0.8256], ["O", 0.8423, 0.4852, 0.7769], ["O", 0.2297, 0.3943, 0.4214], ["O", 0.7591, 0.0394, 0.5604], ["Si", 0.52, 0.6449, 0.3192], ["O", 0.9002, 0.1804, 0.3132], ["O", 0.13, 0.6139, 0.6197], ["O", 0.7141, 0.0438, 0.3807], ["Si", 0.4982, 0.2953, 0.8355], ["Si", 0.0451, 0.6245, 0.6644], ["O", 0.1424, 0.8115, 0.8205], ["H", 0.0878, 0.29, 0.2462], ["H", 0.1824, 0.4437, 0.2292], ["H", 0.3351, 0.3384, 0.2433], ["H", 0.9982, 0.6911, 0.2102], ["H", 0.0126, 0.6338, 0.9144], ["H", 0.5211, 0.2367, 0.9145], ["H", 0.7543, 0.4114, 0.888], ["H", 0.2147, 0.9097, 0.8224]]}, "definitions": "The barrier for holes is the channel's valence edge less the insulator's, and that for electrons is the insulator's conduction edge less the channel's. By our own rule, the glass's valence edge passes over one filled level for every 20 anions, which in oxides usually puts it 0.2 to 0.7 eV under the highest, and with nitrogen can put it further. Its conduction edge passes over up to as many empty levels that are spread over fewer than ten atoms.", "run_times": ["r²SCAN and HSE06 on the channel in our DFT code, 2 runs (3 to 12 atoms): 22 to 28 s each on 16 vCPUs (AMD EPYC, Intel Xeon).", "melt, quench and vibrations of the glass with PET-MAD, 6 runs (116 atoms): 1,085 to 1,237 s each on 4 vCPUs (Intel Xeon).", "r²SCAN relaxation of the glass in our DFT code, 6 runs (116 atoms): 180 to 485 s each on 16 vCPUs (AMD EPYC, Intel Xeon).", "levels of the glass in our DFT code, once with HSE06 and twice with dielectric-dependent PBE0, 6 runs (116 atoms): 208 to 313 s each on 16 vCPUs (AMD EPYC).", "melt and quench of the film with PET-MAD, 16 runs (140 atoms): 2,086 to 3,187 s each on 4 vCPUs (AMD EPYC).", "relaxation of the sheet on the film with PET-MAD and D3, 16 runs (176 atoms): 417 to 777 s each on 4 vCPUs (AMD EPYC).", "r²SCAN+rVV10 relaxation of the stack in our DFT code, 16 runs (176 atoms): 68 to 147 s each on 16 vCPUs (AMD EPYC, Intel Xeon)."]}